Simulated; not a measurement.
{"formula": "La4Al3Sn", "space_group": "Pmm2", "property": "Mössbauer parameters", "of": {"nucleus": "119Sn"}, "method": {"name": "r²SCAN", "program": "dft", "known_error": "These runs use the DFT code's usual PAW data, as the ground state did."}, "notes": ["The parameters are for atoms at rest. Velocities are for the γ ray of 23.87 keV. The splitting has the sign of eQVzz, for the excited level's tabulated quadrupole moment Q of −132 mb (Stone, IAEA, INDC(NDS)-0833, 2021).", "The hyperfine field rests on the calculated magnetic order, leaves out its orbital and dipolar parts, and isn't given as a value. At Sb in Pd₂MnSb it was 15% too large (Phys. Rev. C 13, OSTI 7362589).", "The isomer shift is against CaSnO₃ or SnO₂, from the density at the nucleus by a straight line that is fitted to the measured shifts of 27 sites. How well it ranks similar crystals hasn't been tested.", "Spin–orbit coupling is left out, which can move the gradients at and beside Sn. In our tests it moved some heavy elements' by next to nothing, and Bi's in Bi₂Se₃ by over half.", "The gradients are those of the magnetic state, whose order, uneven filling of the orbitals or slight distortion can give a site a gradient or an asymmetry that the structure's symmetry forbids.", "The remaining notes are on the crystal's structure and ground state.", "r²SCAN can give a metal moments that are too large, or that the real one lacks, and can choose the wrong order."], "structure": {"cell": {"a": 4.378, "b": 4.719, "c": 11.853}, "sites": [["La", "1a", 0, 0, 0], ["La", "1b", 0, 0.5, 0.4948], ["La", "1c", 0.5, 0, 0.7109], ["La", "1d", 0.5, 0.5, 0.2177], ["Al", "1a", 0, 0, 0.2901], ["Al", "1b", 0, 0.5, 0.7821], ["Al", "1c", 0.5, 0, 0.4212], ["Sn", "1d", 0.5, 0.5, 0.9264]], "relaxed_in": "r²SCAN", "starting_structure": "a guess, made by putting other elements into a known structure and scaling its cell"}, "values": {"sites": {"Sn": {"isomer_shift_mm_per_s": 1.82, "quadrupole_splitting_mm_per_s": 0.63, "Vzz_1e21_V_per_m2": -7.31, "asymmetry": 0.54, "Vzz_axis": "along b", "contact_hyperfine_field_T": null}}}, "ground_state": {"method": "r²SCAN", "program": "dft", "energy_above_hull_meV_per_atom": 48, "magnetic_order": "antiferromagnetic"}, "notes_on_the_results": {"notes": ["At Sn the calculation gives a contact hyperfine field of size 3.7 T.", "By Löwdin's projections in the DFT code, Sn's valence shell holds 1.29 s and 3.05 p electrons, of which the p orbital along the axis of Vzz holds 1.09 electrons, and the two across it 0.98 each on average. These counts move charge from anions to cations, so they compare only between sites with like neighbours, and to about 0.03 electron. In our tests an imbalance of under 0.2 electron followed the gradient poorly. In a few test crystals an s electron was worth about +3.6 mm/s of shift, and a p electron −0.4."]}, "run_times": {"this_property": ["r²SCAN single point with electric field gradients (16 atoms, 396 k-points, spin-polarised): 5.1 min on 16 vCPUs (Intel Xeon).", "r²SCAN single point with electric field gradients on a coarser k-mesh as a check (16 atoms, 216 k-points, spin-polarised): 7.4 min on 4 vCPUs (Intel Xeon).", "r²SCAN single point, 2 runs (16 atoms, 216 k-points, spin-polarised): 2.6 to 4.8 min each on 16 vCPUs (AMD EPYC).", "Together these used 3.8 vCPU-hours."]}}